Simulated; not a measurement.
{"material": "Ag(001) on Li₂SiO₃(100) (lithium metasilicate structure)", "family": "metal films on oxides and halides", "design": {"metal": "Ag(001)", "substrate": "Li2SiO3(100)"}, "interface": "Ag(001) on Li₂SiO₃(100) (lithium metasilicate structure)", "metal_structure": "fcc", "model": "A clean film on a clean face, at 0 K. It is strained to a common cell with at least six of its atoms to a layer, and never to a smaller one or a multiple of that, even where the two lattices match, so it usually meets the face at many different sites. The work of adhesion is the work to part them, or twice the metal's surface energy if that is less. The contact angle follows from it by the Young–Dupré equation.", "method": "r²SCAN+rVV10 with PAW at 450 eV, in the DFT code. The learned potential PET-MAD searched for the face's reconstruction and the film's placing, and DFT relaxed the lowest that it found, with the ceramic's lower half held and the film's outer layers rigid. There is no dipole correction. Each material's crystal and surface energy, and an insulator's band edges, were calculated once beforehand, and aren't among this design's timed runs.", "check_against_measurements": {"summary": "The work of adhesion was compared with published wetting, mostly read at second hand (Harding 1970, Ogino 1973, Li 1992, Gladkikh 2015, and others). Nearly all is of liquid drops, whose works were divided by 0.78, the median ratio of the liquids' measured tensions to the calculated surface energies. On 46 pairs, changes were 0.73 J/m² off, against 0.84 for predicting none, but changes of substrate alone were no better than predicting none, and Fe, Co and Ni on silica came out about 1 J/m² too low. So the least change is supported only for a change of metal. A single contact angle, fitted to all pairs, does better, at 0.60. Pairs that reacted in the laboratory were left out, though some are allowed here, such as Ti on MgO. The angle was not scored, and the height and the barrier are unchecked. Three pairs that were found later, on Y₂O₃ and BaTiO₃, were missed by 0.4 to 0.6 J/m², and leave those figures nearly as they are. Only 16 of the listed crystals were compared, so the rest are unchecked, as are films of Sb, Bi and compounds.", "properties": {"work of adhesion": {"bar": "missed, with an error in a change of 0.73 J/m² where at most 0.45 was allowed, and 73% of signs right where 80% were needed", "least_change_taken_as_resolved": "0.8 J/m²"}}, "failed": {"a work of adhesion's change between two substrates": "an error in a change of 0.68 J/m², against a bar of 0.45 and 0.60 for predicting no change"}}, "work_of_adhesion_J_per_m2": 0.46, "work_to_part_J_per_m2": 0.46, "work_to_part_before_sides_relax_J_per_m2": 0.48, "work_to_part_by_PET_MAD_J_per_m2": 0.22, "given_back_as_sides_relax_J_per_m2": {"film": 0.02, "ceramic": 0.01}, "contact_angle_degrees": 130, "metal_surface_energy_J_per_m2": 1.29, "ceramic_surface_energy_mean_of_both_faces_J_per_m2": 0.81, "first_layer_above_highest_ceramic_atom_angstrom": 2.52, "first_layer_to_nearest_ceramic_atom": {"Ag–Li": {"least_angstrom": 2.74, "mean_angstrom": 2.97, "film_atoms": 12, "film_atoms_near_the_least": 9, "near_means_within_angstrom": 0.35}, "Ag–O": {"least_angstrom": 2.63, "mean_angstrom": 3.1, "film_atoms": 12, "film_atoms_near_the_least": 6, "near_means_within_angstrom": 0.35}, "Ag–Si": {"least_angstrom": 3.95, "mean_angstrom": 4.33, "film_atoms": 12, "film_atoms_near_the_least": 7, "near_means_within_angstrom": 0.35}}, "in_the_top_angstrom_of_a_cell_of_the_bare_face": "2 Li and 2 O", "area_angstrom2": 99.3, "film_principal_strains": [0.0474, -0.0484], "angle_as_laid_between_film_shortest_in_plane_bond_and_face_shortest_repeat_degrees": 18.2, "k_mesh": [3, 3, 1], "electron_barrier_with_HSE06_edges_eV": 3.56, "ceramic_HSE06_gap_on_its_mesh_eV": 7.23, "barrier_range_over_the_middle_atoms_eV": 0.2, "barrier_definition": "The bulk's HSE06 conduction edge, lined up on the electrostatic potential at the slab's middle atoms, less the slab's r²SCAN+rVV10 Fermi level. The range is the span of those atoms' line-ups. That span is between single sites of a thin, relaxed slab, and isn't the mean's error. In 173 test designs the innermost atoms alone moved the mean by at most about 0.25 eV.", "bulk_HSE06_and_r2SCAN_edges_seconds_on_16_CPUs": 12, "crystals": ["Li₂SiO₃ is indexed in Cmc21, with a = 9.319 Å, b = 5.339 Å, c = 4.650 Å, as DFT relaxed it. It started from the Crystallography Open Database's entry 1572506, which PET-MAD relaxed first."], "structure_relaxed_by_PET_MAD": {"cell_angstrom": [[0.0, -9.301, 0.0], [10.679, -4.65, 0.0], [0.0, 0.0, 27.489]], "elements": ["Li", "Li", "Li", "Li", "Li", "Li", "Li", "Li", "O", "O", "O", "O", "O", "O", "O", "O", "Si", "Si", "Si", "Si", "Si", "Si", "Si", "Si", "O", "O", "O", "O", "O", "O", "O", "O", "O", "O", "O", "O", "O", "O", "O", "O", "Li", "Li", "Li", "Li", "Li", "Li", "Li", "Li", "Li", "Li", "Li", "Li", "Li", "Li", "Li", "Li", "O", "O", "O", "O", "O", "O", "O", "O", "Si", "Si", "Si", "Si", "Si", "Si", "Si", "Si", "O", "O", "O", "O", "O", "O", "O", "O", "O", "O", "O", "O", "O", "O", "O", "O", "Li", "Li", "Li", "Li", "Li", "Li", "Li", "Li", "Ag", "Ag", "Ag", "Ag", "Ag", "Ag", "Ag", "Ag", "Ag", "Ag", "Ag", "Ag", "Ag", "Ag", "Ag", "Ag", "Ag", "Ag", "Ag", "Ag", "Ag", "Ag", "Ag", "Ag", "Ag", "Ag", "Ag", "Ag", "Ag", "Ag", "Ag", "Ag", "Ag", "Ag", "Ag", "Ag", "Ag", "Ag", "Ag", "Ag", "Ag", "Ag", "Ag", "Ag", "Ag", "Ag", "Ag", "Ag"], "positions_angstrom": [[0.801, -6.996, 5.5], [0.801, -2.345, 5.5], [6.141, -6.996, 5.5], [6.141, -11.646, 5.5], [4.538, -9.321, 5.5], [4.538, -4.671, 5.5], [9.878, -9.321, 5.5], [9.878, -4.671, 5.5], [0.988, -8.863, 5.651], [0.988, -4.212, 5.651], [6.327, -8.863, 5.651], [6.327, -4.212, 5.651], [4.352, -6.538, 5.651], [4.352, -11.188, 5.651], [9.691, -6.538, 5.651], [9.691, -11.188, 5.651], [3.597, -6.943, 6.988], [3.597, -2.292, 6.988], [8.936, -6.943, 6.988], [8.936, -11.593, 6.988], [1.743, -9.268, 6.988], [1.743, -4.618, 6.988], [7.082, -9.268, 6.988], [7.082, -4.618, 6.988], [3.294, -8.6, 6.983], [3.294, -3.95, 6.983], [8.633, -8.6, 6.983], [8.633, -3.95, 6.983], [2.046, -6.275, 6.983], [2.046, -1.625, 6.983], [7.385, -6.275, 6.983], [7.385, -10.926, 6.983], [4.328, -6.565, 8.359], [4.328, -1.914, 8.359], [9.667, -6.565, 8.359], [9.667, -11.215, 8.359], [1.012, -8.89, 8.359], [1.012, -4.24, 8.359], [6.351, -8.89, 8.359], [6.351, -4.24, 8.359], [4.501, -9.295, 8.622], [4.501, -4.645, 8.622], [9.841, -9.295, 8.622], [9.841, -4.645, 8.622], [0.838, -6.97, 8.622], [0.838, -2.32, 8.622], [6.178, -6.97, 8.622], [6.178, -11.621, 8.622], [3.498, -6.973, 10.027], [3.496, -2.324, 10.024], [8.838, -6.969, 10.028], [8.843, -11.628, 10.027], [1.842, -9.292, 10.03], [1.826, -4.655, 10.027], [7.172, -9.289, 10.025], [7.181, -4.66, 10.028], [3.705, -8.89, 10.312], [3.67, -4.247, 10.338], [9.022, -8.888, 10.309], [9.037, -4.248, 10.355], [1.642, -6.569, 10.342], [1.641, -1.916, 10.324], [6.985, -6.574, 10.341], [6.987, -11.213, 10.318], [0.907, -6.931, 11.71], [0.928, -2.312, 11.692], [6.261, -6.942, 11.713], [6.252, -11.61, 11.673], [4.415, -9.262, 11.689], [4.414, -4.639, 11.691], [9.73, -9.272, 11.683], [9.778, -4.626, 11.716], [0.642, -8.595, 11.737], [0.604, -3.959, 11.704], [5.97, -8.6, 11.739], [5.957, -3.963, 11.678], [4.704, -6.29, 11.712], [4.713, -10.923, 11.705], [10.068, -6.279, 11.741], [10.027, -10.93, 11.698], [1.632, -6.472, 13.056], [1.723, -1.948, 13.026], [7.015, -6.488, 13.047], [7.007, -11.249, 13.029], [3.636, -8.847, 13.013], [3.678, -4.232, 13.05], [8.948, -8.864, 13.01], [9.036, -4.22, 13.071], [1.875, -9.38, 13.188], [1.848, -4.582, 13.184], [7.171, -9.374, 13.182], [7.214, -4.6, 13.176], [3.416, -6.974, 13.203], [3.534, -2.35, 13.174], [8.8, -6.992, 13.234], [8.818, -11.633, 13.162], [3.659, -13.799, 15.662], [2.669, -11.082, 15.815], [1.788, -8.38, 15.866], [0.945, -14.993, 15.734], [7.072, -15.401, 15.695], [6.303, -12.599, 15.763], [5.361, -9.923, 15.787], [4.451, -16.556, 15.849], [0.044, -12.254, 15.755], [9.763, -14.173, 15.64], [8.952, -11.456, 15.914], [8.082, -18.075, 15.81], [2.704, -15.717, 17.851], [1.848, -13.038, 17.8], [0.857, -10.322, 17.822], [0.033, -7.612, 17.886], [6.276, -17.292, 17.848], [5.376, -14.571, 17.808], [4.485, -11.881, 17.823], [3.582, -9.175, 17.873], [9.874, -18.819, 17.853], [8.912, -16.112, 17.79], [8.037, -13.443, 17.822], [7.14, -10.694, 17.874], [3.593, -13.805, 19.952], [2.703, -11.092, 19.952], [1.813, -8.38, 19.952], [0.923, -14.968, 19.952], [7.153, -15.355, 19.952], [6.263, -12.642, 19.952], [5.373, -9.93, 19.952], [4.483, -16.518, 19.952], [0.034, -12.255, 19.952], [9.822, -14.193, 19.952], [8.932, -11.48, 19.952], [8.043, -18.068, 19.952], [2.703, -15.743, 21.989], [1.813, -13.03, 21.989], [0.923, -10.317, 21.989], [0.034, -7.604, 21.989], [6.263, -17.293, 21.989], [5.373, -14.58, 21.989], [4.483, -11.867, 21.989], [3.593, -9.155, 21.989], [9.822, -18.843, 21.989], [8.932, -16.13, 21.989], [8.043, -13.418, 21.989], [7.153, -10.705, 21.989]]}, "structure_relaxed_by_DFT": {"cell_angstrom": [[0.0, -9.301, 0.0], [10.679, -4.65, 0.0], [0.0, 0.0, 27.489]], "elements": ["Li", "Li", "Li", "Li", "Li", "Li", "Li", "Li", "O", "O", "O", "O", "O", "O", "O", "O", "Si", "Si", "Si", "Si", "Si", "Si", "Si", "Si", "O", "O", "O", "O", "O", "O", "O", "O", "O", "O", "O", "O", "O", "O", "O", "O", "Li", "Li", "Li", "Li", "Li", "Li", "Li", "Li", "Li", "Li", "Li", "Li", "Li", "Li", "Li", "Li", "O", "O", "O", "O", "O", "O", "O", "O", "Si", "Si", "Si", "Si", "Si", "Si", "Si", "Si", "O", "O", "O", "O", "O", "O", "O", "O", "O", "O", "O", "O", "O", "O", "O", "O", "Li", "Li", "Li", "Li", "Li", "Li", "Li", "Li", "Ag", "Ag", "Ag", "Ag", "Ag", "Ag", "Ag", "Ag", "Ag", "Ag", "Ag", "Ag", "Ag", "Ag", "Ag", "Ag", "Ag", "Ag", "Ag", "Ag", "Ag", "Ag", "Ag", "Ag", "Ag", "Ag", "Ag", "Ag", "Ag", "Ag", "Ag", "Ag", "Ag", "Ag", "Ag", "Ag", "Ag", "Ag", "Ag", "Ag", "Ag", "Ag", "Ag", "Ag", "Ag", "Ag", "Ag", "Ag"], "positions_angstrom": [[0.801, -6.996, 5.5], [0.801, -2.345, 5.5], [6.141, -6.996, 5.5], [6.141, -11.646, 5.5], [4.538, -9.321, 5.5], [4.538, -4.671, 5.5], [9.878, -9.321, 5.5], [9.878, -4.671, 5.5], [0.988, -8.863, 5.651], [0.988, -4.212, 5.651], [6.327, -8.863, 5.651], [6.327, -4.212, 5.651], [4.352, -6.538, 5.651], [4.352, -11.188, 5.651], [9.691, -6.538, 5.651], [9.691, -11.188, 5.651], [3.597, -6.943, 6.988], [3.597, -2.292, 6.988], [8.936, -6.943, 6.988], [8.936, -11.593, 6.988], [1.743, -9.268, 6.988], [1.743, -4.618, 6.988], [7.082, -9.268, 6.988], [7.082, -4.618, 6.988], [3.294, -8.6, 6.983], [3.294, -3.95, 6.983], [8.633, -8.6, 6.983], [8.633, -3.95, 6.983], [2.046, -6.275, 6.983], [2.046, -1.625, 6.983], [7.385, -6.275, 6.983], [7.385, -10.926, 6.983], [4.328, -6.565, 8.359], [4.328, -1.914, 8.359], [9.667, -6.565, 8.359], [9.667, -11.215, 8.359], [1.012, -8.89, 8.359], [1.012, -4.24, 8.359], [6.351, -8.89, 8.359], [6.351, -4.24, 8.359], [4.501, -9.295, 8.622], [4.501, -4.645, 8.622], [9.841, -9.295, 8.622], [9.841, -4.645, 8.622], [0.838, -6.97, 8.622], [0.838, -2.32, 8.622], [6.178, -6.97, 8.622], [6.178, -11.621, 8.622], [3.51, -6.964, 10.047], [3.503, -2.316, 10.044], [8.842, -6.964, 10.048], [8.846, -11.616, 10.044], [1.845, -9.277, 10.046], [1.827, -4.653, 10.043], [7.169, -9.279, 10.043], [7.176, -4.653, 10.048], [3.722, -8.888, 10.303], [3.685, -4.25, 10.332], [9.031, -8.891, 10.296], [9.044, -4.246, 10.339], [1.64, -6.576, 10.318], [1.641, -1.91, 10.304], [6.974, -6.577, 10.33], [6.978, -11.212, 10.303], [0.916, -6.93, 11.698], [0.93, -2.306, 11.678], [6.266, -6.936, 11.719], [6.259, -11.603, 11.674], [4.418, -9.259, 11.693], [4.418, -4.63, 11.701], [9.74, -9.268, 11.676], [9.779, -4.623, 11.708], [0.643, -8.594, 11.721], [0.614, -3.957, 11.679], [5.97, -8.594, 11.746], [5.962, -3.957, 11.679], [4.711, -6.282, 11.723], [4.718, -10.92, 11.704], [10.068, -6.277, 11.717], [10.037, -10.928, 11.686], [1.655, -6.468, 13.027], [1.72, -1.938, 13.008], [7.04, -6.48, 13.034], [7.032, -11.234, 13.012], [3.622, -8.852, 13.004], [3.671, -4.209, 13.045], [8.961, -8.854, 12.998], [9.036, -4.217, 13.057], [1.857, -9.371, 13.213], [1.843, -4.578, 13.2], [7.181, -9.362, 13.21], [7.217, -4.592, 13.202], [3.428, -6.98, 13.226], [3.534, -2.328, 13.201], [8.825, -6.984, 13.254], [8.839, -11.633, 13.18], [3.648, -13.804, 15.661], [2.68, -11.071, 15.823], [1.793, -8.366, 15.862], [0.916, -14.984, 15.75], [7.093, -15.388, 15.706], [6.29, -12.61, 15.766], [5.362, -9.926, 15.774], [4.472, -16.546, 15.845], [0.042, -12.25, 15.744], [9.787, -14.172, 15.651], [8.945, -11.462, 15.913], [8.07, -18.077, 15.825], [2.705, -15.716, 17.815], [1.837, -13.038, 17.772], [0.868, -10.321, 17.8], [0.031, -7.613, 17.855], [6.276, -17.29, 17.827], [5.371, -14.57, 17.791], [4.476, -11.881, 17.799], [3.59, -9.167, 17.843], [9.859, -18.822, 17.835], [8.922, -16.113, 17.772], [8.034, -13.445, 17.795], [7.127, -10.699, 17.843], [3.591, -13.805, 19.876], [2.701, -11.092, 19.876], [1.811, -8.38, 19.876], [0.921, -14.968, 19.876], [7.15, -15.355, 19.876], [6.26, -12.642, 19.876], [5.37, -9.93, 19.876], [4.48, -16.518, 19.876], [0.031, -12.255, 19.876], [9.82, -14.192, 19.876], [8.93, -11.48, 19.876], [8.04, -18.068, 19.876], [2.701, -15.743, 21.913], [1.811, -13.03, 21.913], [0.921, -10.317, 21.913], [0.031, -7.604, 21.913], [6.26, -17.293, 21.913], [5.37, -14.58, 21.913], [4.48, -11.867, 21.913], [3.591, -9.155, 21.913], [9.82, -18.843, 21.913], [8.93, -16.13, 21.913], [8.04, -13.418, 21.913], [7.15, -10.705, 21.913]]}, "run_times": ["search of a film's placings with PET-MAD (144 atoms): 92 s on 16 vCPUs (AMD EPYC).", "r²SCAN+rVV10 relaxation of a slab, 5 runs (48 to 144 atoms): 60 to 198 s each on 16 vCPUs (AMD EPYC).", "r²SCAN+rVV10 levels of a slab (144 atoms): 112 s on 16 vCPUs (Intel Xeon)."]}